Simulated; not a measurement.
{"formula": "HfTeS", "space_group": "C2/m", "property": "plasma frequency and Fermi velocity", "method": {"name": "r²SCAN+rVV10", "program": "The DFT code and BoltzTraP2 26.3.1", "known_error": "In our tests on 28 metals, its plasma frequencies missed the measured ones by 13% in the median and were mostly too high, most of all in the magnets Fe and FeSn, at 1.7 and 2.6 times the measured."}, "notes": ["BoltzTraP2 interpolated the bands from 2577 irreducible k-points. The sums over the Fermi surface are at 300 K, without spin–orbit coupling. The plasma frequency is Drude's, unscreened. All electrons are taken to have one mean free path λ, which isn't calculated. Correlations that make electrons heavier are left out."], "caution": "Some of these results are doubtful; see the notes after them.", "structure": {"cell": {"a": 13.658, "b": 3.761, "c": 6.542, "beta": 91.89}, "sites": [["Hf", "2a", 0, 0, 0], ["Hf", "2d", 0, 0.5, 0.5], ["Te", "4i", 0.1376, 0, 0.3436], ["S", "4i", 0.4023, 0, 0.1625]], "relaxed_in": "r²SCAN+rVV10", "starting_structure": "a calculated one from the Alexandria database"}, "values": {"plasma_frequency_eV": 1.19, "rms_fermi_velocity_1e5_m_per_s": 3.98, "resistivity_times_mean_free_path_1e-16_ohm_m2": 156, "lowest_plasma_frequency_eV": 0.34, "highest_plasma_frequency_eV": 1.71, "resistivity_times_mean_free_path_along_best_axis_1e-16_ohm_m2": 86.9, "resistivity_times_mean_free_path_along_worst_axis_1e-16_ohm_m2": null}, "ground_state": {"method": "r²SCAN+rVV10", "program": "dft", "energy_above_hull_meV_per_atom": 36, "magnetic_order": "none"}, "notes_on_the_results": {"notes": ["The plasma frequency is 1.71 eV along b, 1.08 along c and 0.34 normal to the bc plane, with a root mean square of 1.19. On their own k-mesh, these sums have 0.095 states per eV and atom at the Fermi level.", "The resistivity times λ is 86.9 × 10⁻¹⁶ Ω m² along b, 142 along c and 1400 normal to the bc plane, with a harmonic mean of 156. A product of over 999 isn't given as a value, since it is only rough, and the k-mesh's noise can make it far too low.", "In this method it has few carriers, whose number rests on a slight overlap of the bands, so these figures are only rough.", "The remaining notes are on the crystal's structure and ground state.", "Another structure of this formula, one from the Materials Project in space group P3m1, lies 16 meV per atom below the crystal."]}, "run_times": {"this_property": ["r²SCAN+rVV10 single point with band energies, 7 runs (6 atoms, 270 k-points): from 5 s (bands at 121 k-points) to 32 s (bands at 2,577 k-points) on 16 vCPUs, summing to 87 s.", "BoltzTraP2, band interpolation and Boltzmann transport, 4 runs (6 atoms, 2 bands): from 2 s (121 irreducible k-points) to 22 s (2,577 irreducible k-points) on 4 vCPUs (AMD EPYC), summing to 29 s.", "Together these used 25 vCPU-minutes."]}}